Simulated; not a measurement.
{"formula": "CsNdCdTe3", "space_group": "Cmcm", "property": "orbital make-up of the electronic states", "method": {"name": "r²SCAN+rVV10, with Löwdin's projections of the states", "program": "our DFT code", "known_error": "In our tests on 61 crystals, our DFT code and VASP agreed within 0.05 eV on a centre and 1 point on a share nine times in ten, but another choice of orbitals often changes a share by 10 to 60% of itself, and typically moves a centre by 0.1 eV, or by 0.3 for an early metal's d and 0.7 for a metal's p."}, "notes": ["Our DFT code projects the states on free atoms' orbitals, made orthogonal by Löwdin's method, and our own script averages over energy, so counts and shares are approximate.", "A shell's centre is the mean energy of the middle 80% of its filled states, over all its element's atoms, and its marks are the means around their 10% and 90% points. Its count includes its share of the bonds, so a formally empty shell has one too.", "In our tests against measurement (in arXiv:1505.05245 and arXiv:2007.11150), r²SCAN put the d states of Zn and Cd 1.6 to 3.2 eV too high.", "Energies are from the valence-band top, and states are counted down to −17 eV. A shell may have gaps between its marks, so its centre is a mean and needn't be a level. Weight in a distant band can pull a mark far out, and the centre too.", "The shares of the highest filled and the lowest empty state are means over any states that are degenerate with them. Those within 0.3 eV can differ, since a flatter band nearby can outweigh that state.", "The rest of the states lies in shells that aren't named, such as most elements' outer s, or in no orbital, as between the atoms. Most metals' empty p shells aren't projected on, so their neighbours' counts and shares take in part of that weight.", "The empty d shell of Cs isn't projected on, so the other atoms' shares take in part of that weight.", "The d shell of Nd is wide enough to take in part of the neighbours' states, so its weight in the filled states can be too high.", "These states are calculated without spin–orbit coupling, which would split Cs 5p and Te 5p.", "The remaining notes are on the crystal's structure and ground state.", "Nd is calculated as trivalent, with its 4f electrons held in the core, so their moment and levels are left out. Its PAW file is pslibrary's, regenerated with an added f projector that was set by agreement with VASP.", "The gap in r²SCAN+rVV10 is typically 20 to 30% too narrow, by our tests.", "With spin–orbit coupling a gap in r²SCAN+rVV10 is usually too narrow, so it needn't be nearer the real one than the gap without.", "The ground state's values with spin–orbit coupling are our DFT code's without it, plus the changes that VASP finds in r²SCAN, since our DFT code can't add it with our PAW files that hold 4f electrons in the core."], "caution": "The crystal's structure or ground state is in some doubt; see the notes after the results.", "values": {"filled_shells": {"Cs 5p": {"electrons_per_atom": 6.0, "centre_eV": -8.39, "lower_mark_eV": -8.6, "upper_mark_eV": -8.2}, "Nd 5d": {"electrons_per_atom": 1.9, "centre_eV": null, "lower_mark_eV": null, "upper_mark_eV": -1.1}, "Cd 4d": {"electrons_per_atom": 10.0, "centre_eV": -8.47, "lower_mark_eV": -8.9, "upper_mark_eV": -8.2}, "Te 5s": {"electrons_per_atom": 1.8, "centre_eV": -10.33, "lower_mark_eV": -11.0, "upper_mark_eV": -7.9}, "Te 5p": {"electrons_per_atom": 4.8, "centre_eV": -1.66, "lower_mark_eV": -3.3, "upper_mark_eV": -0.6}}, "shares_within_0.3_eV_of_the_valence_band_top_percent": {"Te 5p": 95, "Nd 5d": 2, "Cd 4d": 1, "the rest": 2}, "shares_within_0.3_eV_of_the_conduction_band_bottom_percent": {"Nd 5d": 75, "Te 5p": 9, "Te 5s": 1, "the rest": 16}, "shares_of_the_highest_filled_state_percent": {"Te 5p": 97, "Cd 4d": 1, "the rest": 2}, "shares_of_the_lowest_empty_state_percent": {"Nd 5d": 73, "Te 5p": 6, "Te 5s": 1, "the rest": 20}}, "structure": {"cell": {"a": 4.584, "b": 16.707, "c": 12.011}, "sites": [["Cs", "4c", 0, 0.2526, 0.25], ["Nd", "4a", 0, 0, 0], ["Cd", "4c", 0, 0.5399, 0.25], ["Te", "4c", 0, 0.9349, 0.25], ["Te", "8f", 0, 0.372, 0.5514]], "relaxed_in": "r²SCAN+rVV10", "starting_structure": "a measured one from the Crystallography Open Database"}, "ground_state": {"method": "r²SCAN+rVV10", "program": "our DFT code", "energy_above_hull_meV_per_atom": 0, "magnetic_order_without_4f_moments": "none"}, "notes_on_the_results": {"notes": ["Part of Nd 5d lies far down, among the s bands, which pull its lower mark down to −8.4 eV, and can pull its centre too, which comes out at −2.39 eV, so neither is given as a value.", "The highest energy at which Cs 5p holds most of the states is −8.24 eV, with no empty range between that and the next filled states.", "The remaining notes are on the crystal's structure and ground state.", "The ground state's band edges weren't searched for again with spin–orbit coupling, so its gap with that may be too wide."]}, "run_times": {"this_property": ["Our DFT code, r²SCAN+rVV10 single point with density of states (12 atoms, 108 k-points, 845-point k-mesh for the density of states): 41 s on 16 vCPUs (AMD EPYC)."]}}